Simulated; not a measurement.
{"formula": "BaMg3SiN4", "space_group": "I4_1/a", "property": "relaxed structure and formation energy", "method": {"name": "r²SCAN", "program": "dft", "known_error": "On compounds other than oxides and halides in our tests, it missed measured formation enthalpies by 0.06 eV per atom and volumes by 1.6% on average. Its competing phases and elements may have used any of our builds. Put on one zero, their energies agreed within 0.13 meV per atom in nine of ten, but about one magnetic run in fifty ended in another state."}, "notes": ["A learned potential took the relaxation's first steps, and DFT finished it. No distortion of lower symmetry was looked for, except any that an order of spins or orbitals brings, so the crystal may be unstable against one.", "The hull is built from a list of measured and predicted phases of these elements, in the same method. Most of those were relaxed by a learned potential and then loosely by DFT, which in a few left the potential's cell as it was.", "A label such as Mg1 counts that element's sites, in the structure's order.", "The formation energy is relative to bcc Ba, hcp Mg, diamond Si and N₂ molecules.", "Our list of phases has no other structure of this formula, so none was compared.", "The gap in r²SCAN is typically 20 to 30% too narrow, by our tests."], "values": {"formation_energy_eV_per_atom": -1.133, "energy_above_hull_meV_per_atom": 0, "cohesive_energy_eV_per_atom": 4.58, "band_gap_eV": 2.88, "gap_is_direct": false, "least_direct_gap_eV": 3.01, "density_g_per_cm3": 4.16, "volume_Å3_per_atom": 13.04, "magnetic_order": "none", "dimensions_of_bonding": 3, "is_polar": false, "nearest_neighbours_Å": {"Si–N": 1.77, "Mg–N": 2.03, "Ba–N": 2.73}, "neighbours": {"Ba": "8 N at 2.73 to 3.36 Å, 8 Mg at 3.25 to 3.42 Å and 3 Si (1 at 3.25, 1 at 3.26 and 1 at 3.30 Å) [3 more N at 3.68 to 3.75 Å]", "Mg1": "5 N (4 at 2.07 to 2.29 and 1 at 2.86 Å) and 1 Si at 2.81 Å", "Mg2": "4 N (3 at 2.07 to 2.09 and 1 at 2.35 Å) [MgN₄, with angles of 95 to 119°]", "Mg3": "4 N at 2.03 to 2.20 Å [MgN₄, with angles of 81 to 126°]", "Si": "4 N at 1.77 to 1.80 Å [SiN₄ tetrahedron, angles 102 to 116°]", "N1": "1 Si at 1.79 Å, 4 Mg (3 at 2.09 to 2.20 and 1 at 2.86 Å) and 2 Ba at 2.89 and 3.36 Å", "N2 and N3": "1 Si at 1.77 to 1.80 Å, 3 Mg at 2.03 to 2.29 Å and 2 Ba at 2.81 to 3.12 Å", "N4": "1 Si at 1.78 Å, 3 Mg (1 at 2.07, 1 at 2.08 and 1 at 2.35 Å) and 2 Ba at 2.73 and 2.90 Å"}, "shortest_distances_of_other_pairs_Å": {"Mg–Si": 2.75, "Mg–Mg": 2.76, "Ba–Ba": 3.46}, "lowest_mixture_of_other_formulas": [{"formula": "Mg3N2", "space_group": "Ia-3", "share_of_atoms": 0.556, "formation_energy_eV_per_atom": -0.922, "structure_is_from": "the Materials Project"}, {"formula": "BaSiN2", "space_group": "Cmce", "share_of_atoms": 0.444, "formation_energy_eV_per_atom": -1.372, "structure_is_from": "the Materials Project"}], "energy_above_that_mixture_meV_per_atom": -10}, "measured": ["Measured on BaMg3SiN4 (P-1): band gap 4.0 eV (approximate)."], "structure": {"origin_choice": 2, "cell": {"a": 11.664, "c": 13.804}, "sites": [["Ba", "16f", 0.2401, 0.0048, 0.3166], ["Mg", "16f", 0.0066, 0.3912, 0.8208], ["Mg", "16f", 0.0238, 0.401, 0.0622], ["Mg", "16f", 0.0237, 0.4084, 0.56], ["Si", "16f", 0.0336, 0.4255, 0.3074], ["N", "16f", 0.0426, 0.0943, 0.4184], ["N", "16f", 0.0491, 0.0812, 0.2], ["N", "16f", 0.0716, 0.0752, 0.6867], ["N", "16f", 0.0895, 0.0909, 0.9463]], "relaxed_in": "r²SCAN", "before_relaxation": {"source": "a guess, made by putting other elements into another crystal's structure, and relaxing or resizing it with learned potentials", "space_group": "I4_1/a", "origin_choice": 2, "cell": {"a": 11.649, "c": 13.835}, "sites": [["Ba", "16f", 0.2388, 0.0015, 0.313], ["Mg", "16f", 0.0071, 0.3916, 0.8214], ["Mg", "16f", 0.0241, 0.4017, 0.0624], ["Mg", "16f", 0.0243, 0.4082, 0.5602], ["Si", "16f", 0.034, 0.4253, 0.3076], ["N", "16f", 0.0418, 0.0946, 0.4188], ["N", "16f", 0.0484, 0.0818, 0.2005], ["N", "16f", 0.0708, 0.0752, 0.6866], ["N", "16f", 0.0896, 0.0903, 0.9463]]}}, "notes_on_the_results": {"notes": ["Through its 8 N, Ba shares faces with 2 Ba, edges with 9 Mg and 3 Si, and corners with 8 Mg and 2 Si. Through its 5 N, Mg1 shares edges with 3 Ba, 3 Mg and 2 Si, and corners with 4 Ba, 6 Mg (Mg–N–Mg 99 to 155°) and 1 Si. Through its 4 N, Mg2 shares edges with 3 Ba and 2 Mg, and corners with 2 Ba, 4 Mg (Mg–N–Mg 94 to 155°) and 4 Si. Through its 4 N, Mg3 shares edges with 3 Ba, 2 Mg and 1 Si, and corners with 2 Ba, 6 Mg (Mg–N–Mg 99 to 150°) and 2 Si. Through its 4 N, Si shares edges with 3 Ba and 3 Mg, and corners with 2 Ba and 7 Mg.", "The relaxed crystal is itself among the listed phases, one built by analogy with a form of CaMg₃SiN₄.", "No moments survive from a start with parallel spins.", "The band gap is indirect, from the zone-boundary point k = (0, 0, 1) to Γ. The least direct gap lies at the zone-boundary point k = (0, 0, 1). Here k is in the reciprocal axes of the conventional cell."]}, "run_times": {"relaxation_and_ground_state": ["The learned potential PET-MAD, first guess at the structure, which DFT may not use (72 atoms): 19 s on 4 vCPUs (Intel Xeon).", "r²SCAN single point, 2 runs (72 atoms): 22 s (16 k-points, spin-polarised) and 27 s (4×4×4 k-mesh) on 16 vCPUs (AMD EPYC).", "r²SCAN relaxation (72 atoms, 16 k-points, 5 steps): 19 s on 16 vCPUs (AMD EPYC).", "r²SCAN single point with band energies, 2 runs (72 atoms, 16 k-points): 16 s (bands at 6 k-points) and 22 s (bands at 14 k-points) on 16 vCPUs (AMD EPYC).", "Together these used 30 vCPU-minutes."]}}